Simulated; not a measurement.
{"formula": "Sr2Ir3Sn", "space_group": "R-3m", "property": "optical response and colour of a metal", "method": {"name": "r²SCAN", "program": "dft", "known_error": "In our tests on 21 metals, its reflectance near 633 nm missed the measured one by 4 percentage points in the median, but by 19 to 28 in copper, TiN and AuAl₂, and in an earlier test by 38 in VN."}, "notes": ["The spectrum is that of independent particles, without local fields or spin–orbit coupling. The free electrons' damping isn't calculated, but taken as 0.1 eV. The transitions between bands are smeared by 0.1 eV, and their lifetimes, which would smooth peaks and dips, are left out.", "A reflectance is a flat surface's at normal incidence, and the colour is that of its mirror reflection in daylight. They and ε are means over polarisations. The film is free-standing and has that mean ε, and the sunlight is AM1.5G. The sphere is far smaller than the wavelength, and a value for a range is a mean over photon energy.", "The lowest plasmon is taken as the first energy at which ε₁ rises through zero with an ε₂ under 2, or under 5 if that zero is sharp. The strongest peak of energy loss can lie far higher. Over 8 eV ε₁ often grazes zero, so the plasmon can be many eV wide, and another zero could have counted. Its energy hasn't been tested against measurement."], "caution": "The crystal's structure or ground state is in some doubt; see the notes after the results.", "structure": {"cell": {"a": 5.708, "c": 13.059}, "sites": [["Sr", "6c", 0, 0, 0.3769], ["Ir", "9d", 0.5, 0, 0.5], ["Sn", "3a", 0, 0, 0]], "relaxed_in": "r²SCAN", "starting_structure": "a calculated one from the Alexandria database"}, "values": {"unscreened_plasma_energy_of_free_electrons_eV": 3.59, "least_unscreened_plasma_energy_over_polarisations_eV": 3.36, "polarisation_of_plasmon_and_onset": "along c", "lowest_plasmon_eV": 12.6, "interband_onset_eV": null, "reflectance_percent": {"450 nm": 56, "550 nm": 63, "633 nm": 68, "650 nm": 69}, "permittivity_at_633_nm": {"ε1": -13, "ε2": 18}, "interband_ε2": {"0.5 eV": 78, "0.75 eV": 69, "1 eV": 47, "1.25 eV": 38, "1.5 eV": 32, "2 eV": 17, "3 eV": 7.1, "5 eV": 6.1}, "plasmonic_quality_−ε1/ε2_at_633_nm": 0.7, "colour_CIELAB": {"L*": 84, "a*": 0, "b*": 7, "C*": 7}, "sunlight_absorbed_by_an_opaque_piece_percent": 35, "daylight_through_a_10_nm_film_percent": 29, "width_of_hyperbolic_range_eV": 0.0, "absorption_of_a_small_sphere_in_water_um2_per_um3": {"400 to 700 nm": 24, "700 to 1350 nm": 4.0}, "mean_interband_ε2_from_800_to_2500_nm": 51}, "ground_state": {"method": "r²SCAN", "program": "dft", "energy_above_hull_meV_per_atom": 110, "magnetic_order": "none"}, "notes_on_the_results": {"notes": ["The free electrons' plasma energy is 3.59 eV (3.4 across c and 4.0 along c). The plasmon is given for light polarised along c, where the crystal conducts best. That polarisation's ε₁ first rises through zero at 4.51 eV, but with an ε₂ of 5.8 that is too damped to count as a plasmon. The lowest zero that is sharp, or has little loss, is the plasmon at 12.60 eV.", "Up to 8 eV, the mean ε₂ of the transitions between bands has a local peak of 79 at 0.6 eV. For light polarised along c, the ε₂ of the transitions between bands is already over 1 at 0.3 eV, the lowest energy that is looked at, so no onset is given. A clear window, in which it stays under 1 just above the plasmon, is looked for only where the plasmon lies under 5 eV.", "At 633 nm, depending on the polarisation, it reflects 70% across c and 64% along c, a contrast of 6 points.", "The absorption of a small sphere of it in water has no strong, clear peak between 0.5 and 5 eV, but rises to 58 μm² per μm³ by 5 eV. The sphere's plasmon needs ε₁ near −3.5 and a small ε₂.", "From 5.18 eV to 7.07 eV, ε₁ is negative for one polarisation and positive for another, and that is the widest of several such stretches. But to count as hyperbolic it has to be larger in size than ε₂ in both, and no such range is 0.05 eV wide. Within that stretch it comes nearest at 6.80 eV, where ε is 1.7 + 5.1i across c and −1.0 + 4.4i along c.", "The remaining notes are on the crystal's structure and ground state.", "Spin–orbit coupling takes the ground state's density of states at the Fermi level from 0.61 to 0.92 per eV per atom. So large a change may come from a sharp peak, and is then unreliable."]}, "run_times": {"this_property": ["r²SCAN single point with independent-particle optics (6 atoms, 8×8×8 k-mesh, 104 bands, k·p interpolation between the k-points): 65 s on 4 vCPUs (AMD EPYC)."]}}